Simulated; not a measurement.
{"formula": "TlCaHfF7", "space_group": "Cmcm", "property": "refractive index and optical absorption", "method": {"name": "r²SCAN by independent particles, moved to HSE06's gap, without excitons, local fields, phonons or spin–orbit coupling", "program": "dft", "known_error": "In our tests on 54 crystals with direct gaps over 1.2 eV, it missed the refractive index measured below the gap by 3% on average, while Abbe numbers were about a quarter too high, and absorption near the edge was often only half the measured."}, "notes": ["If p, d or f levels of Tl form a band edge, spin–orbit coupling mixes them, which can brighten a weak or forbidden transition, though not one that parity forbids, and can shrink the spread between polarisations.", "The onsets share the error of HSE06's gap. In our tests on ten halides of Tl or Pb, HSE06 without spin–orbit coupling missed the measured gap by 0.3 eV on average, either way.", "In our tests on five halides of Tl or Pb, HSE06's gap with the coupling was 0.4 to 1.0 eV narrower than the measured one.", "Coordinates of k are in the reciprocal axes of the conventional cell.", "The remaining notes are on the crystal's structure and ground state.", "The gap of a halide in r²SCAN is typically 25 to 35% too narrow, by our tests.", "With spin–orbit coupling a gap in r²SCAN is usually too narrow, so it needn't be nearer the real one than the gap without."], "caution": "Some of these results are doubtful; see the notes after them.", "values": {"refractive_index_at_long_wavelengths": 1.58, "electronic_permittivity": 2.51, "refractive_index_at_589_nm": 1.6, "refractive_index_at_589_nm_by_polarisation": {"along a": 1.6, "along b": 1.61, "along c": 1.6}, "birefringence_at_long_wavelengths": 0.009, "birefringence_at_589_nm": 0.01, "abbe_number": 53, "onset_of_direct_absorption_at_1_per_μm_eV": 6.85, "onset_above_band_gap_eV": 0.15, "onset_of_direct_absorption_at_10_per_μm_eV": 6.97, "direct_absorption_at_589_nm_per_μm": 0, "efficiency_of_an_ideal_solar_cell_0.5_μm_thick_by_direct_absorption_percent": 0.0}, "structure": {"cell": {"a": 6.876, "b": 11.097, "c": 8.507}, "sites": [["Tl", "4a", 0, 0, 0], ["Ca", "4c", 0, 0.3101, 0.25], ["Hf", "4c", 0, 0.6952, 0.25], ["F", "4c", 0, 0.5126, 0.25], ["F", "8f", 0, 0.2955, 0.5142], ["F", "8g", 0.1751, 0.8499, 0.25], ["F", "8g", 0.2078, 0.1435, 0.25]], "relaxed_in": "r²SCAN", "starting_structure": "a calculated one from the Materials Project"}, "ground_state": {"method": "r²SCAN", "program": "dft", "energy_above_hull_meV_per_atom": 0, "magnetic_order": "none"}, "notes_on_the_results": {"notes": ["Every transition is moved up by 0.77 eV, which makes the least direct gap 6.77 eV, as in HSE06. The band gap in HSE06 is 6.70 eV, and without phonons nothing is absorbed between the two.", "The transition across r²SCAN's least direct gap, at the zone-boundary point k = (0.5, 0.5, 0), is weak: its Kane energy 2|p|²/m is 0.01 eV, as a mean over polarisations (0.00 along a, 0.00 along b and 0.04 along c). The first transition at that point whose mean Kane energy is 1 eV or more lies 0.09 eV higher.", "Some polarisation reaches 1 per μm at 6.84 eV, and at 7.22 eV all of them do, a spread of 0.38 eV. By axis, it is first reached at 6.84 eV along a, 6.85 eV along b and 7.22 eV along c.", "Up to 14 eV, the mean ε₂, smoothed by 0.1 eV, has peaks of 3.0 at 8.0 eV, 2.9 at 9.6 eV and 2.5 at 12.4 eV.", "Spin–orbit coupling, which is left out, narrows the least direct gap by 0.29 eV, and may move the onsets by as much."]}, "run_times": {"this_property": ["HSE06 single point with band energies (20 atoms, 3×3×3 k-mesh, bands at 5 k-points): 20 s on 16 vCPUs (AMD EPYC).", "r²SCAN single point with independent-particle optics (20 atoms, 60 k-points, 30-point k-mesh for the optics, 190 bands, k·p interpolation between the k-points): 3.1 min on 4 vCPUs (Intel Xeon).", "r²SCAN single point with independent-particle optics (20 atoms, 60 k-points, 1 k-point for the optics, 65 empty bands): 50 s on 4 vCPUs (Intel Xeon).", "Together these used 21 vCPU-minutes."]}}